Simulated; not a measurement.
{"formula": "Cs4ICl3", "space_group": "Cmmm", "property": "band gap", "method": {"name": "HSE06, without phonons or spin–orbit coupling, but for the values that name the coupling", "program": "dft"}, "notes": ["The change that spin–orbit coupling makes to the gap is from HSE06 made self-consistent with it."], "values": {"band_gap_eV": 5.26, "gap_type": "direct", "valence_top_at": "Γ", "conduction_bottom_at": "Γ", "least_direct_gap_eV": 5.26, "band_gap_with_spin_orbit_eV": 5.01, "least_direct_gap_with_spin_orbit_eV": 5.01}, "structure": {"cell": {"a": 10.066, "b": 14.25, "c": 5.037}, "sites": [["Cs", "4g", 0.2292, 0, 0], ["Cs", "4j", 0, 0.2402, 0.5], ["I", "2c", 0.5, 0, 0.5], ["Cl", "2d", 0, 0, 0.5], ["Cl", "4e", 0.25, 0.25, 0]], "relaxed_in": "r²SCAN+rVV10", "starting_structure": "a calculated one from the Alexandria database"}, "ground_state": {"method": "r²SCAN+rVV10", "program": "dft", "energy_above_hull_meV_per_atom": 58, "band_gap_eV": 4.64, "band_gap_with_spin_orbit_eV": 4.42, "magnetic_order": "none"}, "notes_on_the_results": {"on_the_method": {"known_error": "In our tests on ten ionic halides to which it gave 4 to 6 eV, HSE06 was 1.1 to 2.6 eV narrower than the measured band gap."}}, "run_times": {"this_property": ["HSE06 single point, 2 runs (8 atoms): 6 s (12 k-points) and 10 s (16 k-points) on 16 vCPUs (AMD EPYC).", "HSE06+SOC single point (8 atoms, 12 k-points): 39 s on 16 vCPUs (AMD EPYC).", "Together these used 15 vCPU-minutes."]}}